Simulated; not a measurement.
{"formula": "Ca8Au3As2", "space_group": "Cmmm", "property": "plasma frequency and Fermi velocity", "method": {"name": "r²SCAN", "program": "The DFT code and BoltzTraP2 26.3.1", "known_error": "In our tests on 28 metals, its plasma frequencies missed the measured ones by 13% in the median and were mostly too high, most of all in the magnets Fe and FeSn, at 1.7 and 2.6 times the measured."}, "notes": ["BoltzTraP2 interpolated the bands from 112 irreducible k-points. The sums over the Fermi surface are at 300 K, without spin–orbit coupling. The plasma frequency is Drude's, unscreened. All electrons are taken to have one mean free path λ, which isn't calculated. Correlations that make electrons heavier are left out."], "structure": {"cell": {"a": 10.021, "b": 14.602, "c": 4.968}, "sites": [["Ca", "4i", 0, 0.124, 0], ["Ca", "4i", 0, 0.374, 0], ["Ca", "8q", 0.2488, 0.3747, 0.5], ["Au", "2c", 0.5, 0, 0.5], ["Au", "4g", 0.2497, 0, 0], ["As", "4j", 0, 0.2454, 0.5]], "relaxed_in": "r²SCAN", "starting_structure": "a calculated one from the Alexandria database"}, "values": {"plasma_frequency_eV": 2.39, "rms_fermi_velocity_1e5_m_per_s": 3.63, "resistivity_times_mean_free_path_1e-16_ohm_m2": 33.7, "lowest_plasma_frequency_eV": 1.4, "highest_plasma_frequency_eV": 2.85, "resistivity_times_mean_free_path_along_best_axis_1e-16_ohm_m2": 25.1, "resistivity_times_mean_free_path_along_worst_axis_1e-16_ohm_m2": 76.5}, "ground_state": {"method": "r²SCAN", "program": "dft", "energy_above_hull_meV_per_atom": 77, "magnetic_order": "none"}, "notes_on_the_results": {"notes": ["The plasma frequency is 2.85 eV along c, 2.66 along a and 1.40 along b, with a root mean square of 2.39. On their own k-mesh, these sums have 0.47 states per eV and atom at the Fermi level.", "The resistivity times λ is 25.1 × 10⁻¹⁶ Ω m² along c, 27.6 along a and 76.5 along b, with a harmonic mean of 33.7."]}, "run_times": {"this_property": ["r²SCAN single point with band energies, 3 runs (13 atoms, 120 k-points): from 12 s (bands at 48 k-points) to 33 s (bands at 320 k-points) on 16 vCPUs (AMD EPYC), summing to 63 s.", "BoltzTraP2, band interpolation and Boltzmann transport, 2 runs (13 atoms): 2 s (5 bands, 48 irreducible k-points) and 3 s (6 bands, 112 irreducible k-points) on 4 vCPUs (AMD EPYC).", "Together these used 17 vCPU-minutes."]}}